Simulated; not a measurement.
{"formula": "Al2VCl8", "space_group": "C2/c", "property": "relaxed structure and formation energy", "method": {"name": "r²SCAN+U+rVV10 (U = 1 eV on V)", "program": "dft", "known_error": "On oxides and halides with a U in our tests, it missed measured formation enthalpies by 0.03 eV per atom and volumes by 2% on average. Its competing phases and elements may have used any of our builds. Put on one zero, their energies agreed within 0.13 meV per atom in nine of ten, but about one magnetic run in fifty ended in another state."}, "notes": ["The hull is built from a list of measured and predicted phases of these elements, in the same method. Most of those were relaxed by a learned potential and then loosely by DFT, which in a few left the potential's cell as it was.", "The energies of the metals with a U, and of O₂, F₂ and Cl₂, each have a shift that is fitted to measured formation enthalpies.", "A label such as Cl1 counts that element's sites, in the structure's order.", "The formation energy is relative to fcc Al, V's fitted energy and Cl₂'s fitted energy.", "Our list of phases has no other structure of this formula, so none was compared.", "In our tests on five chlorides and bromides, the gap in r²SCAN with a U was up to 1.5 eV too narrow.", "r²SCAN+U+rVV10 can choose the wrong magnetic order, or give one to a crystal that really has none."], "caution": "Some of these results are doubtful; see the notes after them.", "structure": {"cell": {"a": 16.888, "b": 7.51, "c": 11.634, "beta": 131.62}, "sites": [["Al", "8f", 0.0897, 0.2549, 0.0351], ["V", "4e", 0, 1.0091, 0.25], ["Cl", "8f", 0.0703, 0.2282, 0.6873], ["Cl", "8f", 0.0884, 0.251, 0.2203], ["Cl", "8f", 0.1598, 0.015, 0.03], ["Cl", "8f", 0.164, 0.4888, 0.0511]], "relaxed_in": "r²SCAN+U+rVV10 (U = 1 eV on V)", "before_relaxation": {"source": "a calculated one from the Materials Project", "space_group": "C2/c", "cell": {"a": 17.026, "b": 7.995, "c": 11.67, "beta": 130.51}, "sites": [["Al", "8f", 0.0852, 0.2462, 0.0326], ["V", "4e", 0, 0.9982, 0.25], ["Cl", "8f", 0.0696, 0.2221, 0.6848], ["Cl", "8f", 0.085, 0.2292, 0.2179], ["Cl", "8f", 0.1554, 0.0248, 0.023], ["Cl", "8f", 0.1565, 0.4696, 0.0513]]}}, "values": {"formation_energy_eV_per_atom": -1.707, "energy_above_hull_meV_per_atom": 24, "band_gap_eV": 3.49, "gap_is_direct": true, "least_direct_gap_eV": 3.49, "density_g_per_cm3": 2.34, "volume_Å3_per_atom": 25.07, "magnetic_order": "antiferromagnetic", "kind_of_order_is_decided_in_this_method": false, "net_moment_μB_per_formula_unit": 0.0, "dimensions_of_bonding": 1, "is_polar": false, "nearest_neighbours_Å": {"Al–Cl": 2.09, "V–Cl": 2.5}, "neighbours": {"Al": "4 Cl (1 at 2.09, 1 at 2.17 and 2 at 2.18 Å) [AlCl₄ tetrahedron, angles 99 to 113°]", "V": "6 Cl (4 at 2.50 and 2 at 2.52 Å) [VCl₆ octahedron, angles 83 to 96°]", "Cl1": "1 Al at 2.18 Å and 1 V at 2.50 Å (Al–Cl–V 88°)", "Cl2": "1 Al at 2.17 Å and 1 V at 2.52 Å (Al–Cl–V 123°)", "Cl3": "1 Al at 2.18 Å and 1 V at 2.50 Å (Al–Cl–V 88°)", "Cl4": "1 Al at 2.09 Å"}, "shortest_distances_of_other_pairs_Å": {"Al–V": 3.25}, "lowest_mixture_of_other_formulas": [{"formula": "AlCl3", "space_group": "C2/m", "share_of_atoms": 0.727, "formation_energy_eV_per_atom": -1.772, "structure_is_from": "the Materials Project"}, {"formula": "VCl2", "space_group": "P-3m1", "share_of_atoms": 0.273, "formation_energy_eV_per_atom": -1.623, "structure_is_from": "the Materials Project"}], "energy_above_that_mixture_meV_per_atom": 24}, "notes_on_the_results": {"notes": ["DFT reaches this structure both by itself and after a learned potential has taken the relaxation's first steps. No distortion of lower symmetry was looked for, except any that an order of spins or orbitals brings, so the crystal may be unstable against one.", "The lowest orders that were compared lie within 1 meV per magnetic atom of each other, so in this method the crystal would order only below about 10 K, if at all, unless other pairs of spins couple more strongly.", "Through its 4 Cl, Al shares an edge with 1 V, and a corner with 1 V. Through its 6 Cl, V shares edges with 2 Al, and corners with 2 Al.", "The strongest bonds, judged by their lengths, form chains, and the shortest contact between those is Cl–Cl at 3.59 Å.", "The magnetic order is undecided, since the lowest states are too close to rank with confidence.", "The gap depends on the order: in r²SCAN+U+rVV10 and on the same k-points, another state, with a net moment of 3.0 μB per formula unit, has a gap that is 0.07 eV narrower.", "Occupations of the d shells' natural orbitals, out of 1 for each spin, with U = 1 eV on V: V, majority 0.99 × 3, 0.16, 0.15 and minority 0.13, 0.12, 0.03 × 3.", "The band gap is direct, at the zone-boundary point k = (0.5, 0.5, 0). The valence bands are as high at the zone-boundary point k = (0.5, 0.5, −0.5), to within 0.01 eV. Here k is in the reciprocal axes of the conventional cell."]}, "run_times": {"relaxation_and_ground_state": ["The learned potential PET-OMat, first guess at the structure, which DFT may not use (22 atoms): 12 s on 4 vCPUs (AMD EPYC).", "r²SCAN+U+rVV10 single point, 15 runs (spin-polarised): from 8 s (22 atoms, 18 k-points, light settings) to 15 s (44 atoms, 12 k-points, light settings) on 16 vCPUs (AMD EPYC), summing to 2.7 min.", "r²SCAN+U+rVV10 single point (22 atoms, 18 k-points, light settings): 10 s on 4 vCPUs (AMD EPYC).", "r²SCAN+U+rVV10 relaxation, 6 runs (22 atoms, spin-polarised): from 11 s (16 k-points, 2 steps) to 34 s (75 k-points, 2 steps) on 16 vCPUs, summing to 2.3 min.", "r²SCAN+U+rVV10 single point with band energies, 2 runs (22 atoms, 75 k-points, spin-polarised): 49 s (bands at 45 k-points) and 53 s (bands at 48 k-points) on 16 vCPUs (AMD EPYC).", "Together these used 1.8 vCPU-hours."]}}